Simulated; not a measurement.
{"material": "amorphous Ta₆₇Hf₁₈Si₁₅ oxide", "family": "amorphous high-κ oxides", "design": {"base": "Ta", "second": "Si", "second_percent": 15, "third": "Hf", "third_percent": 18, "fourth": null, "fourth_percent": 0, "nitrogen": 0}, "nominal_atomic_percent": {"Hf": 5.4, "O": 70.01, "Si": 4.5, "Ta": 20.09}, "method": "One cell of this glass, which learned potentials quenched from the melt and DFT then relaxed. One cell's values scatter about the glass's. Springs kept the hot anions from pairing. So fast a quench leaves more disorder than a real glass has, and the composition may really crystallise or unmix. VASP then calculated the cells in r²SCAN+rVV10 at one k-point, without spin. A cell counts as relaxed if no force is over 0.15 eV/Å. A learned potential proposes how the ions follow a strain or a field, and directions in which it slides are pinned. That can leave one cell's modulus a fifth too high. The moduli are Voigt's averages, an upper bound. Neighbours are counted within 1.32 times the cation's usual distance to its three nearest anions, and their means are over the cations. The mean bond length averages each kind of bond's median. The formation energy is from the elements' crystals and molecules, whose runs had their own cutoff and k-meshes, with no correction. The electrons' responses are plain r²SCAN's. The spectrum is of independent electrons on a finer mesh, with the empty bands raised by HSE06's shift. Tauc's line is fitted where α is 30,000 to 200,000 per cm, and no gap is given where it ends well below the cells' lowest transitions. The index is at 633 nm, from ε∞ in a finite field, with that spectrum's dispersion.", "check_against_measurements": {"summary": "Against measurements on dense films and bulk glasses of oxides and oxynitrides, this method's mean error, and its root-mean-square error in a change, were: density 1% low and 5% (45 cases); Young's modulus 18% low and 21% (29 cases); index 1% high and 3% (34 cases); dielectric constant κ 3% low and 37% (76 cases); Tauc gap 13% low and 23% (31 cases, and 1 with no value). Over amorphous materials of all sorts, they were 1% high and 2% for 50 bond lengths, and 1% high and 13% for 53 coordination numbers. No formation energy or thermal conductivity was compared.", "properties": {"density": {"bar": "met", "least_change_taken_as_resolved": "12%"}, "Young's modulus": {"bar": "missed, with an error in a change of 21% (23% among films), against a bar of 11% and 64% for predicting no change", "least_change_taken_as_resolved": "26%"}, "refractive index": {"bar": "missed, with an error in a change of 4.1% among films, against a bar of 3.5% and 19% for predicting no change", "least_change_taken_as_resolved": "7%"}, "dielectric constant κ": {"bar": "missed, with an error in a change of 37% (45% among films), against a bar of 15% and 90% for predicting no change", "least_change_taken_as_resolved": "57%"}, "Tauc gap": {"bar": "missed, with an error in a change of 23%, against a bar of 9% and 39% for predicting no change", "least_change_taken_as_resolved": "26%"}, "mean bond length": {"bar": "missed, with an error in a change of 2.7% among films, against a bar of 2% and 22% for predicting no change", "least_change_taken_as_resolved": "4%"}, "mean coordination number": {"bar": "missed, with an error in a change of 13% (15% among films), against a bar of 10% and 69% for predicting no change", "least_change_taken_as_resolved": "17%"}}}, "atoms_in_the_cell": {"Hf": 5, "O": 70, "Si": 5, "Ta": 20}, "density_g_per_cm3": 7.078, "youngs_modulus_gpa": 98.338, "mean_coordination": 5.567, "mean_bond_length_angstrom": 1.95, "formation_energy_ev_per_atom": -3.117, "bulk_modulus_gpa": 69.31, "shear_modulus_gpa": 38.914, "failures": [], "structure_from_the_learned_potential": {"cubic_cell_side_angstrom": 11.148, "positions_angstrom": {"Hf": [[5.356, 5.206, 3.032], [2.193, 10.756, 9.868], [7.814, 9.273, 0.776], [1.456, 8.27, 3.879], [9.475, 6.421, 0.38]], "O": [[3.775, 10.071, 8.817], [4.044, 1.992, 4.407], [6.145, 11.139, 5.316], [9.254, 1.424, 3.568], [4.974, 2.976, 2.002], [6.207, 8.515, 4.451], [7.692, 2.688, 8.658], [7.803, 2.796, 1.569], [3.483, 10.7, 0.317], [5.876, 8.484, 1.459], [1.928, 3.068, 6.453], [2.544, 8.676, 2.312], [9.638, 8.488, 10.683], [11.123, 4.675, 5.574], [5.623, 5.343, 9.838], [3.104, 4.2, 3.093], [8.04, 9.708, 3.055], [0.396, 6.972, 9.473], [1.013, 0.917, 11.101], [2.87, 7.9, 5.535], [10.956, 10.678, 9.581], [7.579, 7.179, 10.975], [10.902, 8.938, 3.082], [8.221, 0.524, 10.15], [8.752, 10.987, 6.932], [4.293, 6.615, 3.888], [6.97, 6.214, 3.65], [0.267, 3.466, 2.829], [10.206, 2.086, 1.057], [6.078, 1.891, 10.608], [8.859, 4.728, 6.878], [5.542, 5.793, 1.163], [2.846, 6.259, 9.341], [9.341, 4.913, 1.677], [1.413, 9.475, 8.103], [9.74, 8.676, 7.781], [5.165, 7.588, 8.995], [2.779, 6.005, 1.1], [5.064, 6.222, 6.69], [8.56, 8.694, 5.434], [6.578, 11.004, 1.389], [10.051, 2.316, 9.554], [3.808, 3.966, 8.15], [11.119, 4.016, 8.077], [6.407, 9.333, 10.32], [1.456, 9.803, 5.248], [2.766, 1.661, 2.185], [10.111, 10.7, 4.857], [7.133, 8.979, 7.56], [0.507, 0.496, 2.646], [9.385, 6.46, 4.7], [8.719, 7.638, 1.974], [4.598, 9.136, 6.68], [2.662, 1.433, 9.021], [2.998, 0.416, 6.591], [0.39, 6.304, 0.787], [5.085, 2.161, 6.875], [1.444, 8.902, 10.679], [10.636, 2.167, 6.321], [6.417, 1.286, 3.332], [7.728, 2.109, 5.767], [5.923, 3.824, 4.422], [4.509, 10.224, 3.09], [8.995, 3.953, 4.281], [6.209, 0.267, 8.531], [1.129, 6.319, 3.501], [9.433, 10.669, 1.064], [3.838, 7.929, 0.043], [1.534, 3.686, 0.698], [9.149, 5.127, 9.929]], "Si": [[0.405, 3.516, 6.611], [7.029, 1.372, 9.369], [8.543, 9.358, 6.881], [9.53, 5.016, 5.399], [3.688, 2.661, 3.016]], "Ta": [[8.123, 7.653, 3.856], [9.302, 1.101, 5.583], [2.642, 9.743, 6.676], [4.44, 5.686, 8.484], [5.721, 7.074, 10.938], [1.068, 2.036, 1.452], [1.925, 7.044, 10.806], [10.158, 10.657, 2.957], [9.458, 3.276, 2.584], [5.901, 2.101, 5.173], [1.542, 5.094, 2.145], [6.283, 10.464, 3.626], [4.774, 7.582, 5.437], [9.263, 3.869, 8.616], [10.873, 8.712, 9.263], [5.635, 9.556, 8.602], [3.274, 2.176, 7.451], [6.337, 1.763, 1.34], [4.046, 9.336, 1.418], [10.042, 0.838, 10.656]]}}, "structure_relaxed_by_dft": {"cubic_cell_side_angstrom": 11.063, "positions_angstrom": {"Hf": [[5.282, 5.148, 2.991], [2.164, 10.677, 9.792], [7.774, 9.208, 0.732], [1.464, 8.252, 3.828], [9.502, 6.429, 0.246]], "O": [[3.695, 9.947, 8.694], [4.012, 1.959, 4.473], [6.166, 0.013, 5.303], [9.187, 1.405, 3.547], [4.917, 3.007, 2.034], [6.19, 8.463, 4.404], [7.582, 2.675, 8.571], [7.728, 2.747, 1.502], [3.485, 10.639, 0.281], [5.87, 8.377, 1.472], [1.926, 3.051, 6.35], [2.52, 8.608, 2.212], [9.507, 8.542, 10.588], [11.029, 4.625, 5.489], [5.547, 5.265, 9.747], [3.074, 4.17, 3.19], [7.997, 9.662, 2.997], [0.186, 6.828, 9.679], [1.012, 0.912, 11.0], [2.851, 7.838, 5.509], [10.886, 10.598, 9.46], [7.56, 7.11, 10.824], [10.803, 8.849, 3.041], [8.122, 0.522, 10.083], [8.692, 10.883, 6.915], [4.236, 6.61, 3.789], [6.901, 6.17, 3.629], [0.275, 3.439, 2.823], [10.16, 2.114, 1.006], [5.948, 1.875, 10.504], [8.755, 4.734, 6.785], [5.58, 5.703, 1.137], [2.733, 6.22, 9.295], [9.303, 4.897, 1.572], [1.366, 9.272, 8.01], [9.684, 8.54, 7.705], [5.097, 7.512, 8.908], [2.817, 5.936, 1.19], [5.01, 6.133, 6.613], [8.517, 8.658, 5.35], [6.413, 10.893, 1.394], [9.961, 2.282, 9.408], [3.715, 3.935, 8.077], [11.042, 4.056, 8.018], [6.311, 9.243, 10.255], [1.474, 9.766, 5.17], [2.789, 1.626, 2.203], [10.099, 10.609, 4.849], [7.096, 8.85, 7.514], [0.529, 0.492, 2.619], [9.356, 6.439, 4.617], [8.664, 7.591, 1.896], [4.601, 9.066, 6.598], [2.638, 1.421, 8.936], [3.005, 0.388, 6.517], [0.427, 6.288, 0.988], [5.108, 2.166, 6.898], [1.43, 8.819, 10.585], [10.561, 2.153, 6.349], [6.34, 1.305, 3.305], [7.718, 2.147, 5.762], [5.876, 3.82, 4.415], [4.437, 10.111, 3.138], [8.884, 3.954, 4.188], [6.133, 0.241, 8.444], [1.176, 6.286, 3.619], [9.355, 10.643, 1.05], [3.829, 7.857, 0.055], [1.584, 3.69, 0.724], [9.026, 5.074, 9.837]], "Si": [[0.415, 3.513, 6.567], [6.932, 1.363, 9.288], [8.494, 9.255, 6.823], [9.446, 4.99, 5.315], [3.654, 2.638, 3.084]], "Ta": [[8.078, 7.601, 3.776], [9.258, 1.081, 5.571], [2.64, 9.622, 6.624], [4.344, 5.639, 8.414], [5.708, 6.993, 10.839], [1.106, 2.035, 1.439], [1.947, 6.967, 10.847], [10.079, 10.597, 2.947], [9.359, 3.283, 2.493], [5.901, 2.104, 5.18], [1.498, 5.067, 2.245], [6.237, 10.39, 3.598], [4.758, 7.498, 5.363], [9.159, 3.849, 8.503], [10.815, 8.627, 9.192], [5.576, 9.453, 8.504], [3.257, 2.132, 7.353], [6.217, 1.76, 1.32], [4.077, 9.29, 1.402], [9.966, 0.836, 10.552]]}}, "run_times": ["melt and quench on the learned potential PET-MAD-S 1.6 (with VASP's single points, to correct its pressure), 6 runs (97 to 100 atoms): 6,033 to 11,627 s each on 4 vCPUs (AMD EPYC).", "r²SCAN+rVV10 relaxation in VASP, 6 runs (97 to 100 atoms): 352 to 1,054 s each on 16 vCPUs (AMD EPYC, Intel Xeon).", "r²SCAN response to a field in VASP, 4 runs (100 atoms): 1,323 to 2,831 s each on 16 vCPUs (AMD EPYC, Intel Xeon).", "r²SCAN response to a field in VASP (again, by damped steps, as the Born charges had missed their sum rule) (100 atoms): 3,923 s on 16 vCPUs (AMD EPYC).", "r²SCAN+rVV10 force constants in VASP, 4 runs (100 atoms): 520 to 1,128 s each on 16 vCPUs (AMD EPYC, Intel Xeon).", "r²SCAN+rVV10 elastic constants in VASP, 5 runs (97 to 100 atoms): 737 to 1,264 s each on 16 vCPUs (AMD EPYC, Intel Xeon).", "HSE06 levels in VASP, 4 runs (100 atoms): 171 to 410 s each on 16 vCPUs (AMD EPYC, Intel Xeon).", "r²SCAN optical spectrum in VASP, 4 runs (100 atoms): 590 to 968 s each on 16 vCPUs (AMD EPYC, Intel Xeon).", "r²SCAN+rVV10 elastic constants in VASP, with no result: 793 s on 16 vCPUs (AMD EPYC)."]}